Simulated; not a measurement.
{"formula": "LiEuPSe4", "space_group": "Ama2", "property": "magnetic ground state among collinear orders", "method": {"name": "r²SCAN+rVV10", "program": "dft", "known_error": "On compounds whose moments are Eu's in our tests, it told rightly whether a magnet has a net moment or is an antiferromagnet in 40 of 65, gave a net moment to 25 of the 51 antiferromagnets, and gave moments to all 6 that have no magnetic order."}, "notes": ["The moments are spins alone, and a site's is that within a sphere whose radius is about 0.4 of its atom's shortest bond.", "A real form can lie above another if it is made at high pressure or temperature. DFT can also misrank two forms, as r²SCAN puts rutile above anatase, and hcp Co above bcc.", "r²SCAN can make the volume of a compound of divalent Eu 5% too small.", "r²SCAN puts europium's filled 4f states too high, so the real gap may be much wider than r²SCAN's."], "caution": "Some of these results are doubtful; see the notes after them.", "structure": {"cell": {"a": 9.753, "b": 9.846, "c": 7.33}, "sites": [["Li", "4a", 0, 0, 0], ["Eu", "4a", 0, 0, 0.4737], ["P", "4b", 0.25, 0.2098, 0.9853], ["Se", "4b", 0.25, 0.0233, 0.1617], ["Se", "4b", 0.25, 0.3912, 0.1626], ["Se", "8c", 0.0594, 0.2091, 0.8185]], "relaxed_in": "r²SCAN+rVV10", "starting_structure": "a calculated one from the Materials Project"}, "values": {"magnetic_order": "antiferromagnetic", "kind_of_order_is_decided_in_this_method": true, "net_moment_μB_per_formula_unit": 0.0, "site_moments_μB": {"Eu": [6.83, -6.83]}, "list_of_orders": [{"order": "the ground state's order (spins opposed in none of the Eu–Eu pairs at 4.88 Å and all at 6.14 Å)", "energy_meV_per_magnetic_atom": -2.5}, {"order": "spins opposed in none of the Eu–Eu pairs at 4.88 Å and half at 6.14 Å", "energy_meV_per_magnetic_atom": -1.6}, {"order": "spins opposed in all of the Eu–Eu pairs at 4.88 Å and none at 6.14 Å", "energy_meV_per_magnetic_atom": -1.6}, {"order": "spins opposed in half of the Eu–Eu pairs at 4.88 Å and half at 6.14 Å", "energy_meV_per_magnetic_atom": -1.5}, {"order": "parallel spins", "energy_meV_per_magnetic_atom": 0}]}, "ground_state": {"method": "r²SCAN+rVV10", "program": "dft", "energy_above_hull_meV_per_atom": 70}, "notes_on_the_results": {"notes": ["By their coarse meshes of k-points, the list's energies can be several meV off.", "Another structure of this formula, one built by analogy with a form of LiEuPS₄, in space group I4_1/acd, lies 42 meV per atom below the crystal.", "Spins are parallel out to 4.88 Å, and opposed in all of the Eu–Eu pairs at 6.14 Å and in none at 7.33 Å. The spins form alternating (010) layers, 4.9 Å apart. The pairs that Se bridges at over 140° are Eu–Se–Eu at 6.14 Å (144°), all opposed.", "This is the lowest state found from nine collinear starts. The list's distances and energies, per Eu, are from rougher runs with fewer k-points, on the structure relaxed from parallel spins. With the full k-points, and relaxed only where that promised a gain, this state lies 2.9 meV per Eu below parallel spins. The list leaves out further states, from −1.5 up."]}}